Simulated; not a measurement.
{"formula": "CoFeRh4S8", "space_group": "F-43m", "property": "magnetic ground state among collinear orders", "method": {"name": "r²SCAN", "program": "dft", "known_error": "On insulators without a U in our tests, it told rightly whether a magnet has a net moment or is an antiferromagnet in 124 of 135, missed measured ordered moments by 0.4 μB on average, and gave an order to 9 of 22 that really have none. Its competing phases and elements may have used one too. Put on one zero, their energies agreed within 0.13 meV per atom in nine of ten, but about one magnetic run in fifty ended in another state."}, "notes": ["The moments are spins alone, and a site's is that within a sphere whose radius is about 0.4 of its atom's shortest bond.", "r²SCAN's large moments can open a gap in a chalcogenide or pnictide of Fe, Co or Ni that is really a metal, as FeSe is, though a real gap may also be over twice as wide."], "caution": "Some of these results are doubtful; see the notes after them.", "structure": {"cell": {"a": 9.857}, "sites": [["Co", "4a", 0, 0, 0], ["Fe", "4c", 0.25, 0.25, 0.25], ["Rh", "16e", 0.625, 0.625, 0.625], ["S", "16e", 0.385, 0.385, 0.385], ["S", "16e", 0.8658, 0.8658, 0.8658]], "relaxed_in": "r²SCAN", "starting_structure": "a calculated one from the Alexandria database"}, "values": {"magnetic_order": "ferrimagnetic", "kind_of_order_is_decided_in_this_method": true, "net_moment_μB_per_formula_unit": 1.0, "magnetisation_T": 0.049, "site_moments_μB": {"Co": -2.14, "Fe": 3.08}, "list_of_orders_from_another_structure_or_filling": [{"order": "the ground state's order (spins opposed in all of the Co–Fe pairs at 4.27 Å)", "energy_meV_per_magnetic_atom": -90}, {"order": "spins opposed in half of the Co–Fe pairs at 4.27 Å", "energy_meV_per_magnetic_atom": -50}, {"order": "spins opposed in 1/4 of the Co–Fe pairs at 4.27 Å", "energy_meV_per_magnetic_atom": -42}, {"order": "parallel spins", "energy_meV_per_magnetic_atom": 0}]}, "ground_state": {"method": "r²SCAN", "program": "dft", "energy_above_hull_meV_per_atom": 0}, "notes_on_the_results": {"notes": ["By their coarse meshes of k-points, the list's energies can be several meV off.", "The runs in the list of orders had another structure, spin state or filling of the orbitals than the ground state, so their energies don't measure the coupling of its spins.", "Spins are opposed in all of the Co–Fe pairs at 4.27 Å.", "This is the lowest state found from 20 collinear starts. The list's distances and energies, per Co or Fe atom, are from rougher runs with fewer k-points, on one structure close to the final one. With the two compared states relaxed and with the full k-points, this state lies 85 meV per Co or Fe atom below parallel spins.", "Parallel spins gain 31 meV per Co or Fe atom on leaving the crystal's symmetry, under which the electrons share a degenerate level's orbitals equally. That comes from filling some of those orbitals rather than others, together with the distortion, and mostly from the filling if the atoms hardly move. The comparison of the orders allows for it.", "A distortion to a lower symmetry strains the crystal by up to 0.2% and shifts atoms by up to 0.01 Å, which is averaged out in the structure that is given."]}}